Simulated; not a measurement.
{"formula": "K3CeAc3O8", "space_group": "R-3m", "property": "spin–orbit splittings at the band edges", "method": {"name": "r²SCAN with spin–orbit coupling", "program": "dft", "known_error": "In our tests on 11 semiconductors with no atom heavier than tellurium, r²SCAN's split-off energies were typically 5% under the measured ones (in Carrier and Wei, arXiv:cond-mat/0403409), while its gaps are usually too narrow, and its spin splittings have had only one test against measurement (Sakano et al., arXiv:1205.3005)."}, "notes": ["The bands, and so the gap, were made self-consistent with spin–orbit coupling, with no atom moved.", "The crystal has an inversion, which with time reversal keeps every level twofold, so no band's spins are split.", "Coordinates of k are in the reciprocal axes of the conventional cell.", "The remaining notes are on the crystal's structure and ground state.", "The gap in r²SCAN is typically 20 to 30% too narrow, by our tests.", "With spin–orbit coupling a gap in r²SCAN is usually too narrow, so it needn't be nearer the real one than the gap without."], "structure": {"cell": {"a": 7.579, "c": 18.739}, "sites": [["K", "9d", 0.5, 0, 0.5], ["Ce", "3a", 0, 0, 0], ["Ac", "9e", 0.5, 0, 0], ["O", "6c", 0, 0, 0.2676], ["O", "18h", 0.1518, 0.8482, 0.0598]], "relaxed_in": "r²SCAN", "starting_structure": "a calculated one from the Alexandria database"}, "values": {"r²SCAN_gap_without_the_coupling_eV": 2.67, "r²SCAN_gap_with_the_coupling_eV": 2.32, "valence_top_at": "Γ", "conduction_bottom_at": "zone-boundary point k = (0, 0.5, 1)", "valence_spin_splitting_meV": 0, "valence_spin_splitting_coefficient_α_eV_Å": 0, "conduction_spin_splitting_meV": 0, "conduction_spin_splitting_coefficient_α_eV_Å": 0}, "ground_state": {"method": "r²SCAN", "program": "dft", "energy_above_hull_meV_per_atom": 55, "magnetic_order": "none"}, "notes_on_the_results": {"notes": ["Without the coupling, the conduction edge at the zone-boundary point k = (0, 0.5, 1) has three levels within 257 meV. With it, the second pair of levels there lies 274 meV higher than the first, and the third 356 meV higher. The closest fit to one threefold level has a split-off energy of 201 meV. That doesn't count as a value, since they may be unrelated f levels of Ac or Ce.", "Without the coupling, the valence edge isn't a threefold level that lies clear of the other bands, so it gets no split-off energy."]}, "run_times": {"this_property": ["r²SCAN+SOC single point with band energies (15 atoms, 3×3×3 k-mesh, with a search for the band edges over many further k-points): 4.7 min on 16 vCPUs (Intel Xeon)."]}}